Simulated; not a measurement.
{"formula": "ErVO4", "space_group": "I4_1/amd", "property": "relaxed structure and ground state", "method": {"name": "revPBE+D3", "program": "our DFT code", "in_general": "The crystal is relaxed with density functional theory in our DFT code, a plane-wave PAW code, using revPBE+D3, with spin. That is revPBE, a GGA functional, with the D3(BJ) correction for dispersion forces. DFT starts from a learned potential's guess (PET-MAD or PET-OMat) where that lies near the starting structure, and from the starting structure too where the guess goes far. A few collinear magnetic orders are tried wherever a moment survives, and the relaxation keeps the starting symmetry unless such an order lowers it. All this is at 0 K, for perfectly ordered crystals, without zero-point energy, spin–orbit coupling or a Hubbard U.", "caveats": ["Holding 4f in the core can leave false steps in formation energy against La and Lu, which keep it in the valence. We haven't measured them in revPBE+D3. A frozen 4f shell overstates the lanthanides' contraction. In our r²SCAN tests against measured cells, insulators' volumes were typically 2% too large with Pr or Nd and 1 to 2% too small with Dy to Tm, against 0.5% too large with Y, La or Lu.", "Our PAW files hold the 4f electrons of Er in the core, as those of a trivalent ion, so its 4f moments and levels are left out unless a method treats that shell by name."]}, "notes": ["Er is calculated as trivalent, with its 4f electrons held in the core, so their moment and levels are left out. Its PAW file is pslibrary's, regenerated by Quantum ESPRESSO 7.5's atomic code with an added f projector that was set by agreement with VASP.", "Holding 4f in the core can leave false steps in formation energy against La and Lu, which keep it in the valence. We haven't measured them in revPBE+D3. A frozen 4f shell overstates the lanthanides' contraction. In our r²SCAN tests against measured cells, insulators' volumes were typically 2% too large with Pr or Nd and 1 to 2% too small with Dy to Tm, against 0.5% too large with Y, La or Lu."], "structure": {"origin_choice": 2, "cell": {"a": 7.088, "c": 6.265}, "sites": [["Er", "4a", 0, 0.75, 0.125], ["V", "4b", 0, 0.25, 0.375], ["O", "16h", 0, 0.0637, 0.2002]], "relaxed_in": "revPBE+D3", "starting_structure": "a measured one from the Crystallography Open Database", "before_relaxation": {"space_group": "I4_1/amd", "origin_choice": 2, "cell": {"a": 7.098, "c": 6.272}, "sites": [["Er", "4a", 0, 0.75, 0.125], ["V", "4b", 0, 0.25, 0.375], ["O", "16h", 0, 0.063, 0.2]]}}, "values": {"volume_Å3_per_atom": 13.11, "density_g_per_cm3": 5.96, "formation_energy_eV_per_atom": -2.944, "band_gap_eV": 2.94, "least_direct_gap_eV": 2.94, "magnetic_order_without_4f_moments": "none"}, "measured": ["Measured at an unlisted temperature: a = 7.098 Å and c = 6.272 Å (Baglio and Sovers, Journal of Solid State Chemistry 3, 458, 1971; COD 1527109). The relaxed volume is 0.4% smaller. In the measured cell, the relaxed fractional coordinates put every atom within 0.01 Å of its measured place."], "notes_on_the_results": {"notes": ["Relaxed ErVO₄: space group I4_1/amd, 12 atoms in the primitive cell, 13.11 Å³ per atom, 5.96 g/cm³", "Neighbours: Er has 8 O (4 at 2.27 and 4 at 2.43 Å) [distorted ErO₈ triangular dodecahedron]. V has 4 O at 1.72 Å [VO₄ tetrahedron, angles 101 to 114°]. O has 1 V at 1.72 Å and 2 Er at 2.27 and 2.43 Å. The shortest Er–V distance is 3.13 Å, Er–Er 3.87 Å and V–V 3.87 Å.", "Formation energy: −2.944 eV per atom, from hcp Er (space group P6_3/mmc), bcc V (space group Im-3m) and O₂ molecules.", "Magnetism: no moments survive from a start with parallel spins. Er's 4f moment is left out, since its 4f electrons are held in the core.", "Band gap (revPBE+D3): 2.94 eV, direct, at Γ."]}, "run_times": {"this_calculation": ["The learned potential PET-OMat, first guess at the structure, which DFT may not use (12 atoms): 9 s on 4 vCPUs (AMD EPYC).", "Our DFT code, revPBE+D3 single point, 2 runs (12 atoms): 3 s (256 k-points) and 4 s (4×4×4 k-mesh, spin-polarised) on 4 vCPUs (AMD EPYC).", "Our DFT code, revPBE+D3 relaxation (12 atoms, 4×4×4 k-mesh, 7 steps): 9 s on 4 vCPUs (AMD EPYC).", "Our DFT code, revPBE+D3 single point with band energies, 3 runs (12 atoms, 4×4×4 k-mesh): from 2 s (bands at 9 k-points) to 5 s (bands at 60 k-points) on 4 vCPUs (AMD EPYC), summing to 9 s.", "s-dftd3, D3 dispersion energies at several volumes (12 atoms): 1 s on 4 vCPUs (AMD EPYC).", "Together these used 2.3 vCPU-minutes."]}}